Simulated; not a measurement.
{"formula": "SrTe2O6", "space_group": "P312", "property": "phonon spectrum", "method": {"name": "harmonic phonons by finite displacements in r²SCAN", "program": "Our DFT code for the forces and phonopy 4.13 for the interpolation, with our own scripts for the force constants and sums", "known_error": "In our tests of r²SCAN, 11 of 136 crystals with a measured structure had an imaginary mode, and in 7 crystals whose lowest mode was at 20i to 73i cm⁻¹, VASP's lay within 9 cm⁻¹ of it."}, "notes": ["The force constants are from frozen waves at 4 distinct wavevectors, on a superlattice that is at least 10 Å across.", "The LO–TO splitting is from Born charges and ε∞ found by perturbation theory in our DFT code with r²SCAN.", "The optical frequencies at Γ are without the shift of the longitudinal modes.", "The zone's boundary is listed only where a wave doubles the cell.", "The dispersion's lines are in the reciprocal axes of the conventional cell, and run from Γ up to the wave that doubles the primitive cell. A point with * is interpolated, which is least sure for the lowest branches, and can make a real mode imaginary. At ζ = 0 the longitudinal modes have their shift for that direction.", "A negative frequency is an imaginary one.", "The values leave out spin–orbit coupling.", "The remaining notes are on the crystal's structure and ground state.", "The gap in r²SCAN is typically 20 to 30% too narrow, by our tests."], "caution": "Some of these results are doubtful; see the notes after them.", "structure": {"cell": {"a": 5.53, "c": 5.237}, "sites": [["Sr", "1a", 0, 0, 0], ["Te", "1d", "1/3", "2/3", 0.5], ["Te", "1f", "2/3", "1/3", 0.5], ["O", "6l", 0.0334, 0.3884, 0.7085]], "relaxed_in": "r²SCAN", "starting_structure": "a calculated one from the Open Quantum Materials Database"}, "values": {"has_imaginary_modes": true, "most_imaginary_frequency_cm-1": -165, "most_imaginary_at": "Γ", "highest_frequency_cm-1": 691, "optical_frequencies_at_gamma_cm-1": [-165, 75, 75, 121, 130, 130, 141, 189, 189, 296, 296, 303, 315, 315, 423, 424, 424, 527, 542, 542, 555, 617, 617, 663], "highest_longitudinal_frequency_at_gamma_cm-1": 691, "frequencies_at_zone_boundary_cm-1": {"A": [-128, 57, 57, 82, 82, 89, 123, 123, 135, 168, 178, 178, 286, 303, 303, 315, 315, 419, 419, 453, 524, 552, 552, 611, 611, 630, 662], "M": [-124, -83, 60, 93, 96, 116, 119, 137, 157, 197, 223, 227, 235, 250, 315, 332, 358, 433, 448, 450, 531, 533, 575, 578, 612, 667, 672], "L": [-122, -59, 66, 97, 106, 114, 125, 142, 157, 180, 207, 219, 240, 242, 298, 339, 362, 404, 429, 477, 533, 554, 555, 587, 627, 636, 667]}, "dispersion_cm-1": {"(ζ, 0, 0)": {"ζ = 0": [-165, 0, 0, 0, 75, 121, 124, 130, 141, 186, 189, 280, 296, 296, 303, 315, 421, 423, 424, 460, 527, 542, 555, 555, 617, 663, 691], "ζ = 1/4*": [-136, -33, 46, 96, 103, 115, 118, 129, 154, 185, 186, 252, 270, 275, 311, 316, 360, 427, 455, 459, 533, 535, 565, 568, 615, 665, 683], "ζ = 1/2": [-124, -83, 60, 93, 96, 116, 119, 137, 157, 197, 223, 227, 235, 250, 315, 332, 358, 433, 448, 450, 531, 533, 575, 578, 612, 667, 672]}, "(ζ, ζ, 0)": {"ζ = 0": [-165, 0, 0, 0, 75, 121, 124, 130, 141, 186, 189, 280, 296, 296, 303, 315, 421, 423, 424, 460, 527, 542, 555, 555, 617, 663, 691], "ζ = 1/3*": [-46, 48, 55, 87, 106, 108, 127, 136, 180, 197, 203, 217, 259, 260, 281, 332, 349, 397, 446, 468, 528, 541, 552, 584, 641, 651, 673], "ζ = 1/2": [-124, -83, 60, 93, 96, 116, 119, 137, 157, 197, 223, 227, 235, 250, 315, 332, 358, 433, 448, 450, 531, 533, 575, 578, 612, 667, 672]}, "(0, 0, ζ)": {"ζ = 0": [-161, 0, 0, 0, 75, 75, 122, 130, 130, 189, 189, 192, 296, 296, 303, 315, 315, 424, 424, 444, 527, 542, 542, 617, 617, 631, 663], "ζ = 1/4*": [-146, 30, 41, 60, 80, 83, 124, 126, 128, 179, 183, 189, 292, 294, 308, 313, 316, 421, 422, 449, 526, 543, 550, 611, 616, 630, 663], "ζ = 1/2": [-128, 57, 57, 82, 82, 89, 123, 123, 135, 168, 178, 178, 286, 303, 303, 315, 315, 419, 419, 453, 524, 552, 552, 611, 611, 630, 662]}}, "density_of_states": {"bin_width_cm-1": 40, "percent_of_modes": [1, 5, 11, 9, 8, 5, 7, 6, 6, 2, 5, 3, 1, 9, 6, 5, 6, 0], "percent_imaginary": 5.7}, "mean_frequency_cm-1": null, "zero_point_energy_meV_per_atom": null, "vibrational_entropy_J_per_K_mol_atoms": null, "isochoric_heat_capacity_J_per_K_mol_atoms": null}, "ground_state": {"method": "r²SCAN", "program": "our DFT code", "energy_above_hull_meV_per_atom": 119, "magnetic_order": "none"}, "notes_on_the_results": {"notes": ["There are imaginary modes at 4 of the 4 wavevectors that were calculated. The lowest calculated mode is 165i cm⁻¹ at Γ. It has 98% of its kinetic energy on O, and moves the atoms mostly perpendicular to c. O moves furthest. So the crystal would distort at 0 K, unless zero-point motion prevents it. Heat can make such a structure stable, which harmonic phonons can't show.", "The sums over the modes don't count as values, since they need every mode to be real. With every imaginary mode, which is 5.7% of all, taken as a real one of the same size, the sums over the zone give a mean frequency of 315 cm⁻¹, a zero-point energy of 58.6 meV per atom, and at 298 K an entropy of 23.9 and a heat capacity of 19.9 J/(K·mol of atoms). The lowest gap in the spectrum runs from 491 to 524 cm⁻¹.", "The remaining notes are on the crystal's structure and ground state.", "Another structure of this formula, one built by analogy with a form of BaTe₂O₆, in space group Cmcm, lies 58 meV per atom below the crystal."]}, "run_times": {"this_property": ["Our DFT code, r²SCAN single point, 13 runs (9 atoms, 192 k-points): 17 to 41 s each on 4 vCPUs (Intel Xeon), summing to 6.8 min.", "Our DFT code, r²SCAN single point, 34 runs (18 atoms, 96 k-points): 7 to 45 s each on 16 vCPUs, summing to 9.4 min.", "Our DFT code, r²SCAN DFPT permittivity and Born charges with their ground state (9 atoms, 80 k-points, further k-points of its own for the field's response): 30 s on 4 vCPUs (Intel Xeon).", "phonopy, phonon spectrum and thermal properties from given force constants (9 atoms): 3 s on 4 vCPUs (AMD EPYC).", "phonopy, phonon density of states from given force constants (9 atoms): 2 s on 4 vCPUs (AMD EPYC).", "phonopy, phonon dispersion from given force constants (9 atoms): 2 s on 4 vCPUs (AMD EPYC).", "Together these used 3.0 vCPU-hours."]}}